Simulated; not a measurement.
{"formula": "BaMgBiF", "space_group": "P4/nmm", "property": "band gap", "method": {"name": "HSE06, without phonons or spin–orbit coupling, but for the values that name the coupling", "program": "dft", "known_error": "In our tests on 56 compounds of Tl, Pb or Bi, HSE06 without spin–orbit coupling missed the measured gap by 0.5 eV on average, and was usually too wide."}, "notes": ["The change that spin–orbit coupling makes to the gap is from HSE06 made self-consistent with it.", "The gap with the coupling is the one to compare with measurement.", "In our tests on 16 gaps under 4 eV, HSE06 with the coupling was 0.2 eV narrower than measured on average, and it can be 1 eV narrower in an ionic crystal."], "structure": {"origin_choice": 2, "cell": {"a": 4.656, "c": 9.748}, "sites": [["Ba", "2c", 0.25, 0.25, 0.3655], ["Mg", "2a", 0.75, 0.25, 0], ["Bi", "2c", 0.25, 0.25, 0.8156], ["F", "2b", 0.75, 0.25, 0.5]], "relaxed_in": "r²SCAN+rVV10", "starting_structure": "a calculated one, made by putting other elements into a structure from the Materials Project or the Crystallography Open Database and relaxing it with the learned potential PET-OMat"}, "values": {"band_gap_eV": 1.5, "gap_type": "direct", "valence_top_at": "Γ", "conduction_bottom_at": "Γ", "least_direct_gap_eV": 1.5, "band_gap_with_spin_orbit_eV": 0.89, "least_direct_gap_with_spin_orbit_eV": 0.89}, "measured": ["Measured: band gap 0.9 eV (LaOAgS-type (1111) tetragonal, powder, diffuse reflectance)."], "ground_state": {"method": "r²SCAN+rVV10", "program": "dft", "energy_above_hull_meV_per_atom": 0, "band_gap_eV": 1.35, "band_gap_with_spin_orbit_eV": 0.79, "magnetic_order": "none"}, "run_times": {"this_property": ["HSE06 single point, 2 runs (8 atoms): 9 s (16 k-points) and 16 s (64 k-points) on 16 vCPUs (AMD EPYC).", "HSE06+SOC single point (8 atoms, 16 k-points): 23 s on 16 vCPUs (AMD EPYC).", "Together these used 13 vCPU-minutes."]}}